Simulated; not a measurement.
{"formula": "HfVFe", "space_group": "Imma", "property": "relaxed structure and formation energy", "method": {"name": "r²SCAN", "program": "dft", "known_error": "On magnetic metals in our tests, it missed measured formation enthalpies by 0.08 eV per atom and volumes by 2% on average. Its competing phases and elements may have used any of our builds. Put on one zero, their energies agreed within 0.13 meV per atom in nine of ten, but about one magnetic run in fifty ended in another state."}, "notes": ["A learned potential took the relaxation's first steps, and DFT finished it. No distortion of lower symmetry was looked for, except any that an order of spins or orbitals brings, so the crystal may be unstable against one.", "The values with spin–orbit coupling rest on a further run, with no atom moved and the spins started along c. All the others leave it out.", "The hull is built from a list of measured and predicted phases of these elements, in the same method. Most of those were relaxed by a learned potential and then loosely by DFT, which in a few left the potential's cell as it was.", "In our tests the cohesive energies of 22 transition metals missed by 0.4 eV per atom on average, and a compound carries its elements' errors in proportion.", "The states at the Fermi level are averaged over about 0.1 eV.", "The formation energy is relative to hcp Hf, bcc V and ferromagnetic bcc Fe.", "r²SCAN puts the magnetic metals Cr, Fe and Co too low in energy beside many of their compounds, so one that has been made can seem unstable, most of all where that element is among its competing phases. In our tests, the formation energies of CoSb, Co₂P, Zr₂Co, HfCo₂, FeGe, FeSi and Cr₃Si lay about 0.1 to 0.2 eV per atom above measured ones, but those of Pt's alloys with Cr or Fe (CrPt₃, FePt, FePt₃ and Fe₃Pt) lay about as far below.", "r²SCAN can give a metal moments that are too large, or that the real one lacks, and can choose the wrong order."], "caution": "Some of these results are doubtful; see the notes after them.", "structure": {"cell": {"a": 5.144, "b": 5.055, "c": 7.055}, "sites": [["Hf", "4e", 0, 0.25, 0.6273], ["V", "4c", 0.25, 0.25, 0.25], ["Fe", "4a", 0, 0, 0]], "relaxed_in": "r²SCAN", "before_relaxation": {"source": "a calculated one from the Alexandria database", "space_group": "Imma", "cell": {"a": 5.05, "b": 5.123, "c": 6.932}, "sites": [["Hf", "4e", 0, 0.25, 0.629], ["V", "4c", 0.25, 0.25, 0.25], ["Fe", "4a", 0, 0, 0]]}}, "values": {"formation_energy_eV_per_atom": -0.155, "energy_above_hull_meV_per_atom": 0, "cohesive_energy_eV_per_atom": 5.39, "band_gap_eV": 0.0, "states_at_fermi_level_per_eV_per_atom": 0.61, "unenhanced_sommerfeld_coefficient_mJ_per_K2_per_mol_of_atoms": 1.43, "density_g_per_cm3": 10.33, "volume_Å3_per_atom": 15.29, "magnetic_order": "ferrimagnetic", "kind_of_order_is_decided_in_this_method": false, "net_moment_μB_per_formula_unit": 0.49, "formation_energy_with_spin_orbit_eV_per_atom": -0.16, "band_gap_with_spin_orbit_eV": 0.0, "states_at_fermi_level_with_spin_orbit_per_eV_per_atom": 0.62, "dimensions_of_bonding": 3, "is_polar": false, "nearest_neighbours_Å": {"V–Fe": 2.52, "Hf–Fe": 2.92}, "neighbours": {"Hf": "6 Fe (2 at 2.92 and 4 at 3.00 Å), 6 V at 2.96 Å and 4 Hf at 3.10 Å", "V": "4 Fe at 2.52 Å, 2 V at 2.57 Å and 6 Hf at 2.96 Å [icosahedron]", "Fe": "4 V at 2.52 Å, 2 Fe at 2.53 Å and 6 Hf (2 at 2.92 and 4 at 3.00 Å) [icosahedron]"}, "lowest_mixture_of_other_formulas": [{"formula": "Hf3V4Fe2", "space_group": "P-1", "share_of_atoms": 0.75, "formation_energy_eV_per_atom": -0.122, "structure_is_by_analogy": true}, {"formula": "HfFe2", "space_group": "Fd-3m", "share_of_atoms": 0.25, "formation_energy_eV_per_atom": -0.256, "structure_is_from": "the Materials Project"}], "energy_above_that_mixture_meV_per_atom": 0}, "notes_on_the_results": {"notes": ["Another structure of this formula, one built by analogy with a form of ZrVFe, in space group Amm2, lies 10 meV per atom above the crystal.", "The relaxed crystal is itself among the listed phases, one from Alexandria.", "The magnetic order is undecided, since the lowest states are too close to rank with confidence."]}, "run_times": {"relaxation_and_ground_state": ["The learned potential PET-OMat, first guess at the structure, which DFT may not use (6 atoms): 8 s on 4 vCPUs (AMD EPYC).", "r²SCAN single point, 2 runs (6 atoms, spin-polarised): 25 s (5×5×5 k-mesh) and 53 s (432 k-points, light settings) on 4 vCPUs (AMD EPYC).", "r²SCAN single point (6 atoms, 8×8×8 k-mesh, spin-polarised, light settings): 45 s on 16 vCPUs (AMD EPYC).", "r²SCAN relaxation, 2 runs (spin-polarised): 24 s (6 atoms, 432 k-points, 6 steps) and 41 s (12 atoms, 240 k-points, 5 steps) on 16 vCPUs (AMD EPYC).", "r²SCAN single point, 8 runs (6 atoms): from 14 s (8×8×8 k-mesh, light settings) to 43 s (10×10×10 k-mesh, spin-polarised) on 4 vCPUs (AMD EPYC), summing to 3.6 min.", "r²SCAN single point, 11 runs (spin-polarised): from 11 s (12 atoms, 256 k-points, light settings) to 47 s (12 atoms, 500 k-points) on 16 vCPUs (AMD EPYC), summing to 3.7 min.", "r²SCAN relaxation, 2 runs (6 atoms, 432 k-points, spin-polarised): 6.0 min (2 steps) and 12 min (11 steps) on 16 vCPUs (AMD EPYC).", "r²SCAN relaxation, with its SCF unconverged (6 atoms, 432 k-points, spin-polarised, 3 steps): 6.2 min on 16 vCPUs (AMD EPYC).", "r²SCAN single point with band energies (6 atoms, 10×10×10 k-mesh, bands at 371 k-points, spin-polarised): 20 s on 16 vCPUs (AMD EPYC).", "r²SCAN single point with density of states (6 atoms, 6×6×6 k-mesh, 12×12×12 k-mesh for the density of states, spin-polarised): 15 s on 16 vCPUs (AMD EPYC).", "r²SCAN+SOC single point with density of states (6 atoms, 6×6×6 k-mesh, 12×12×12 k-mesh for the density of states): 31 s on 16 vCPUs (AMD EPYC).", "Together these used 8.6 vCPU-hours."]}}